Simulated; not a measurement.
{"formula": "Rb2P3", "space_group": "Fddd", "property": "effective masses", "method": {"name": "r²SCAN+rVV10 without spin–orbit coupling or phonons, as the bare bands' conductivity masses, averaged over each edge's carriers at 300 K", "program": "The DFT code and BoltzTraP2 26.3.1", "known_error": "We have no test on bands as narrow as its holes', whose masses depend strongly on the functional, and whose real carriers often hop as small polarons, while in our tests the electrons' masses of 12 semiconductors were 8% off HSE06's."}, "notes": ["A carrier's mass is the harmonic mean over directions.", "The distance to the next band is the least at one k-point, among the states within 0.1 eV of the edge.", "Coordinates of k are in the reciprocal axes of the conventional cell.", "The remaining notes are on the crystal's structure and ground state.", "The gap in r²SCAN+rVV10 is typically 20 to 30% too narrow, by our tests."], "structure": {"origin_choice": 2, "cell": {"a": 8.49, "b": 15.282, "c": 19.283}, "sites": [["Rb", "16g", 0.125, 0.125, 0.2514], ["Rb", "16g", 0.125, 0.125, 0.4858], ["P", "16f", 0.125, 0.4846, 0.125], ["P", "32h", 0.0956, 0.3045, 0.877]], "relaxed_in": "r²SCAN+rVV10", "starting_structure": "a calculated one from the Open Quantum Materials Database"}, "values": {"electron_mass_mₑ": 0.99, "electron_masses_by_direction_mₑ": {"along a": 0.46, "along b": 1.9, "along c": 3.0}, "electron_density_of_states_mass_mₑ": 1.7, "effective_density_of_conduction_states_at_300_K_per_cm3": 5.4e+19, "conduction_bottom_at": "near k = (0, 0, 0.47)", "distance_to_the_next_conduction_band_eV": 0.02, "hole_mass_mₑ": 3.8, "hole_masses_by_direction_mₑ": {"along b": 3.1, "along c": 3.5, "along a": 5.6}, "hole_density_of_states_mass_mₑ": 5.1, "effective_density_of_valence_states_at_300_K_per_cm3": 2.9e+20, "valence_top_at": "near k = (0, 0, 0.47)", "distance_to_the_next_valence_band_eV": 0.0}, "ground_state": {"method": "r²SCAN+rVV10", "program": "dft", "energy_above_hull_meV_per_atom": 0, "magnetic_order": "none"}, "run_times": {"this_property": ["r²SCAN+rVV10 single point with band energies, 6 runs (20 atoms, 3×3×3 k-mesh): from 11 s (bands at 27 k-points) to 45 s (bands at 320 k-points) on 16 vCPUs (Intel Xeon), summing to 2.6 min.", "r²SCAN+rVV10 single point with band energies (20 atoms, 3×3×3 k-mesh, bands at 2 k-points): 18 s on 4 vCPUs (Intel Xeon).", "BoltzTraP2, band interpolation and Boltzmann transport (20 atoms, 9 bands, 433 irreducible k-points): 14 s on 4 vCPUs (AMD EPYC).", "Together these used 44 vCPU-minutes."]}}